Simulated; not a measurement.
{"formula": "MnMoS4", "space_group": "Cmm2", "property": "altermagnetism and spin splitting", "method": {"name": "r²SCAN+rVV10", "program": "dft", "known_error": "Its classing of a given order agreed with a second analysis for all 137 antiferromagnets in our tests, so it is as sure as the calculated order and structure."}, "notes": ["The remaining notes are on the crystal's structure and ground state.", "r²SCAN+rVV10 can choose the wrong magnetic order, or give one to a crystal that really has none."], "caution": "The crystal's structure or ground state is in some doubt; see the notes after the results.", "values": {"is_altermagnet": false, "largest_spin_moment_within_a_sphere_μB": 2.12}, "structure": {"cell": {"a": 3.231, "b": 12.236, "c": 5.384}, "sites": [["Mn", "2a", 0, 0, 0], ["Mo", "2b", 0, 0.5, 0.4942], ["S", "4e", 0, 0.1227, 0.6728], ["S", "4e", 0, 0.3798, 0.1503]], "relaxed_in": "r²SCAN+rVV10", "starting_structure": "a calculated one from the Open Quantum Materials Database"}, "ground_state": {"method": "r²SCAN+rVV10", "program": "dft", "energy_above_hull_meV_per_atom": 188, "magnetic_order": "antiferromagnetic"}, "notes_on_the_results": {"notes": ["In the calculated order, spins are opposed in all of the Mn–Mo pairs at 3.11 Å and in all at 3.17 Å. The real crystal's pattern can be another.", "It isn't an altermagnet, since a translation takes one spin's atoms to the other's, which makes the two spins' bands the same at every k-point. None of the orders that were searched is one.", "The remaining notes are on the crystal's structure and ground state.", "Calculated moments can open a gap as narrow as this crystal's in one that is really a metal, as r²SCAN's do in TaSe₂, though a real gap may also be wider."]}}